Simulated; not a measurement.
{"title": "Diffusion of Cu through NiSi, by Si vacancies", "series": ["Cu in silicides, on a non-metal's site", "Guests in NiSi, on the Si site"], "method": "Plane-wave PAW DFT in our DFT code, in a neutral periodic cell of the ideal crystal, of fixed size, at 0 K, with no zero-point energy or spin–orbit coupling. The learned potential PET-MAD-S 1.6 proposed starting structures, and gives none of the values. r²SCAN relaxed them with quicker settings: a 2×2×2 k-mesh, a smearing of 0.2 eV, coarser grids, larger cores for a host's late metals, and plane waves that fade out around 390 eV. r²SCAN's energies are single points at those structures, on a 6×6×6 mesh (interpolated from a coarser one) with that cutoff at 510 eV and a search for lower electronic and magnetic states, and are extrapolated from a smearing of 0.1 eV to none. PBEsol, RPBE and optB86b-vdW gave single points on the coarse mesh, with spin only where r²SCAN has moments and with those structures stretched to each one's own lattice, and take r²SCAN's correction for the mesh.", "search": "The potential found 22 forms and tried 84 paths between them. r²SCAN then made 19 relaxations, screened the saddles that could matter by single points, and made 16 climbing-image elastic bands, from bent starts. No saddle's vibrations were calculated. The search allows one vacancy, within 4.8 Å of the guest, and at most one host atom on a wrong site, so it leaves out clusters of vacancies. This is diffusion through the perfect lattice, while in a real film grain boundaries are often much faster.", "definitions": "The migration barrier is the highest saddle of the lowest path found on which the guest can travel without end, over the defect's lowest form. The pair has to travel as a whole, so the vacancy must also get round the guest, or leave it and come back. A binding energy is positive where the two attract. The activation energies are the highest saddle over the lone guest on its site, with and without the cost of making the vacancy, and hold at low temperature while few guests are paired. But where a vacancy costs less than the binding energy, most guests on these sites are paired in equilibrium, so the one with equilibrium vacancies counts from the pair, and equals the migration barrier. Clusters aren't allowed for. A guest that prefers another sort of site has to pay that difference too. A removed host atom goes to a reservoir at either of two limits. Each is where the host meets that pure element (face-centred cubic Ni; diamond-cubic Si) or, if that comes first, where the other element's vacancies cost nothing. Each method has its own limits, which are named as in r²SCAN. These are outer bounds, which ignore antisites, the host's other compounds and any that the guest would form. A relaxation volume is by how much the defect would swell the crystal at a fixed shape (which the bulk modulus also assumes), and directions are on the conventional cell's three axes.", "known_errors": "Against measurements, the main method's activation energies with equilibrium vacancies, taken at a pure element's chemical potential or midway between the two and not at these records' narrower limits, were 51% off on average (2.25 eV, and at worst 101% too high, for Mo in MoSi₂) for 10 cases in TiC, ZrC, NbC, NiAl, MoSi₂, TiSi₂, CoSi₂ and TiN, and 9 were too high. That misses our mark for the values. The other functionals erred alike. The cell's size and the search's limits explain a part. The rest, which wasn't tested, is probably that real samples are off stoichiometry, and diffuse by clusters of defects or along boundaries. So diffusion in a real film may be many decades faster. The barrier wasn't checked apart from the other terms. In tests, a final mesh 1.6 times as dense moved 9 barriers by 0.01 eV on average (0.4% of their size, and 0.03 eV at most), and 21 vacancies' formation energies by 0.03 eV on average (1.4% of their size, and 0.13 eV at most). Cells of twice the size moved 14 barriers by 0.09 eV on average (3.0% of their size, and 0.39 eV at most), and 12 vacancies' formation energies by 0.07 eV on average (2.3% of their size, and 0.29 eV at most). VASP in our DFT code's place moved 7 barriers by 0.01 eV on average (0.3% of their size, and 0.02 eV at most), and 4 vacancies' formation energies by 0.01 eV on average (0.3% of their size, and 0.02 eV at most). The search can miss a lower path or form. Of 53 routes that a test searched again, twice as hard and with other potentials, 4 ended with a saddle or a resting form over 0.1 eV lower, and 2 with one that much higher, by up to 23% of the barrier. Binding energies are less sure in proportion. The denser mesh moved 7 of them by 0.03 eV on average (9% of their size, and 0.06 eV at most), and the larger cells moved 10 by 0.04 eV (10%, and 0.14 eV at most).", "host": {"name": "NiSi", "structure": "MnP type", "space_group": "Pnma (62)", "r²SCAN lattice constants, Å": [5.113, 3.343, 5.57], "r²SCAN bulk modulus, GPa": 182, "supercell": "96 sites, at least 11.14 Å from their images", "formation energy, eV per atom": {"r²SCAN": -0.47, "PBEsol": -0.59, "RPBE": -0.46, "optB86b-vdW": -0.49}, "r²SCAN mean Bader charges, e": {"Ni": -0.53, "Si": 0.53}, "r²SCAN chemical potentials, in eV from the pure elements'": {"Ni-rich": {"Ni": 0.0, "Si": -0.95}, "Si-rich": {"Ni": -0.95, "Si": 0.0}}}, "values": {"migration barrier, eV": {"r²SCAN": 1.05, "PBEsol": 1.17, "RPBE": 1.02, "optB86b-vdW": 1.1}, "vacancy's formation energy, eV": {"against pure Si": {"r²SCAN": 1.65, "PBEsol": 2.08, "RPBE": 1.49, "optB86b-vdW": 1.74}, "Ni-rich": {"r²SCAN": 0.7, "PBEsol": 0.9, "RPBE": 0.56, "optB86b-vdW": 0.76}, "Si-rich": {"r²SCAN": 1.65, "PBEsol": 2.08, "RPBE": 1.49, "optB86b-vdW": 1.74}}, "activation energy with equilibrium vacancies, eV": {"Ni-rich": {"r²SCAN": 1.96, "PBEsol": 2.23, "RPBE": 1.79, "optB86b-vdW": 2.06}, "Si-rich": {"r²SCAN": 2.9, "PBEsol": 3.41, "RPBE": 2.71, "optB86b-vdW": 3.04}}, "binding energy of the lowest pair, eV": {"r²SCAN": -0.2, "PBEsol": -0.16, "RPBE": -0.21, "optB86b-vdW": -0.19}, "activation energy at a fixed concentration of vacancies, eV": {"r²SCAN": 1.25, "PBEsol": 1.33, "RPBE": 1.23, "optB86b-vdW": 1.3}, "r²SCAN binding energy of a pair 4.6 Å apart, eV": -0.2, "the path's highest hop that moves the guest": {"in which": "the guest moves 2.38 Å", "its top over the lowest pair, eV": {"r²SCAN": 0.55, "PBEsol": 0.62, "RPBE": 0.45, "optB86b-vdW": 0.58}}, "directions": "That barrier is for travel along [0 1 0] or any equivalent. A vacancy that goes further than 4.8 Å from the guest wasn't tried, and might open more directions at that barrier.", "migration barrier in all three dimensions (an upper bound), eV": {"r²SCAN": 1.5, "PBEsol": 1.62, "RPBE": 1.4, "optB86b-vdW": 1.51}, "agreement": "r²SCAN, PBEsol, RPBE and optB86b-vdW put the migration barrier from 1.02 to 1.17 eV, a spread of 14% of r²SCAN's value."}, "rates": {"about": "Each is log₁₀ of a rate in s⁻¹, as ν exp(−E/kT) with that functional's energy. ν is 4 THz, the frequency in a sine-shaped well of the limiting hop's r²SCAN height, length and mass. That leaves out the entropy and the number of equivalent hops, which can add two or more decades, and an error of 0.1 eV is 0.75 decades at 400 °C.", "one pair's passages over the highest saddle": {"100 °C": {"r²SCAN": -1.6, "PBEsol": -3.2, "RPBE": -1.1, "optB86b-vdW": -2.3}, "400 °C": {"r²SCAN": 4.7, "PBEsol": 3.8, "RPBE": 5.0, "optB86b-vdW": 4.3}, "800 °C": {"r²SCAN": 7.7, "PBEsol": 7.1, "RPBE": 7.8, "optB86b-vdW": 7.4}}}, "the lowest form, in r²SCAN": {"form": "The guest is on a site of Si, 0.13 Å from its centre. Empty site: Si (4.5 Å from the guest).", "guest's nearest atoms' distances, Å": {"Ni": [2.42, 2.43, 2.46, 2.47, 2.49, 2.51], "Si": [2.51, 2.56, 2.98, 3.05]}, "guest's Bader charge, e": 0.07, "guest's Bader volume, Å³": 11.8, "guest's moment, μB": 0.0, "relaxation volume, Å³": -6.6, "atoms around the guest (x y z from it, Å)": "Ni 0.96 1.84 -1.24; Ni -1.78 0.04 1.66; Ni 1.06 -1.80 -1.30; Ni -1.71 -1.72 -0.49; Ni 0.85 0.03 2.34; Ni -1.68 1.79 -0.49; Si 1.73 -1.58 0.92; Si 1.68 1.67 0.97; Si 2.45 0.02 -1.70; Si -2.55 0.04 -1.67; Si -0.74 -1.66 -2.62; Si -0.02 -3.26 0.04; Si -0.77 1.74 -2.65; Ni 0.83 0.05 -3.27; Si -0.76 -1.61 2.87; Si -0.05 3.38 0.10; Si -0.76 1.69 2.86"}, "the highest saddle, in r²SCAN": {"on a hop in which": "an atom of Si moves 3.09 Å", "that atom's nearest atoms' distances, Å": {"Ni": [2.19, 2.22, 2.23, 2.31], "Cu": [2.22], "Si": [2.46]}, "guest's nearest atoms' distances, Å": {"Si": [2.22, 2.63, 2.86], "Ni": [2.34, 2.35, 2.38, 2.45, 2.45, 2.87]}, "guest's Bader charge, e": -0.04, "guest's Bader volume, Å³": 11.6, "guest's moment, μB": 0.0, "relaxation volume, Å³": -1.1, "atoms around the guest (x y z from it, Å)": "Si 2.06 -0.58 0.59; Ni -1.45 1.83 -0.16; Ni -1.44 -1.85 -0.18; Ni 1.32 1.79 -0.86; Ni 1.25 -1.87 -0.98; Ni -1.47 0.03 1.96; Si -2.27 0.00 -1.33; Si -0.43 1.68 -2.28; Ni 1.17 0.07 2.62; Si -0.48 -1.66 -2.35; Si 2.08 1.77 1.33; Ni 1.13 0.01 -2.96; Si 0.30 -3.26 0.49; Si 0.24 3.31 0.44"}, "path": {"about": "Energies here are r²SCAN's with the quicker settings, over form A, which is the lowest with the final ones. These hops can be repeated without end, and each round advances the guest by 1.67 Å along [0 1 0] on average.", "forms": {"A": {"energy, eV": 0.0, "form": "The guest is on a site of Si, 0.13 Å from its centre. Empty site: Si (4.5 Å from the guest)."}, "B": {"energy, eV": 0.1, "form": "The guest is on a site of Si, 0.04 Å from its centre. Empty site: Si (3.4 Å from the guest)."}, "C": {"energy, eV": 0.22, "form": "The guest is on a site of Si, 0.16 Å from its centre. Empty site: Si (2.5 Å from the guest)."}, "D": {"energy, eV": 0.16, "form": "The guest is on a site of Si, 0.15 Å from its centre. Empty site: Si (3.0 Å from the guest)."}}, "hops": [{"from": "B", "to": "C", "in which": "an atom of Si moves 3.0 Å", "top, eV": 1.02}, {"from": "C", "to": "D", "in which": "an atom of Si moves 3.09 Å", "top, eV": 1.04}, {"from": "D", "to": "C", "in which": "an atom of Si moves 3.09 Å", "top, eV": 1.04}, {"from": "C", "to": "C", "in which": "the guest moves 2.38 Å", "top, eV": 0.54}, {"from": "C", "to": "B", "in which": "an atom of Si moves 3.0 Å", "top, eV": 1.02}]}, "run_times": ["r²SCAN relaxation of the perfect supercell, in our DFT code (96 atoms): 26 s on 16 vCPUs (AMD EPYC).", "r²SCAN single points at the full cutoff, on the fine mesh with a search for lower electronic states, and on the coarse mesh, in our DFT code, 11 runs (95 to 96 atoms): 748 to 1,364 s each on 16 vCPUs (AMD EPYC).", "single points in PBEsol, RPBE, optB86b-vdW, in our DFT code, 4 runs (95 to 96 atoms): 66 to 700 s each on 8 vCPUs (AMD EPYC).", "relaxations of a reference crystal or molecule in each functional, in our DFT code, 8 runs (1 to 8 atoms): 6 to 66 s each on 8 vCPUs (AMD EPYC).", "a search for forms and paths with the learned potential PET-MAD-S 1.6, which only proposes structures (95 atoms): 817 s on 8 vCPUs (AMD EPYC).", "a stretch of the search for the lowest path, which is many r²SCAN relaxations and elastic bands, in our DFT code (95 atoms): 1,851 s on 16 vCPUs (AMD EPYC).", "a search for single sites' forms with the learned potential PET-MAD-S 1.6, which only proposes structures, 2 runs (95 to 96 atoms): 63 to 268 s each on 4 vCPUs (Intel Xeon).", "r²SCAN relaxations of one site, in our DFT code, 2 runs (95 to 96 atoms): 29 to 129 s each on 8 vCPUs (AMD EPYC)."]}